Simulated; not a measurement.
{"formula": "KB21H18", "space_group": "C2", "property": "spin–orbit splittings at the band edges", "method": {"name": "r²SCAN with spin–orbit coupling", "program": "dft", "known_error": "In our tests on 11 semiconductors with no atom heavier than tellurium, r²SCAN's split-off energies were typically 5% under the measured ones (in Carrier and Wei, arXiv:cond-mat/0403409), while its gaps are usually too narrow, and its spin splittings have had only one test against measurement (Sakano et al., arXiv:1205.3005)."}, "notes": ["The bands, and so the gap, were made self-consistent with spin–orbit coupling, with no atom moved.", "Coordinates of k are in the reciprocal axes of the conventional cell.", "The remaining notes are on the crystal's structure and ground state.", "The gap in r²SCAN is typically 20 to 30% too narrow, by our tests."], "structure": {"cell": {"a": 12.555, "b": 7.132, "c": 16.903, "beta": 95.56}, "sites": [["K", "2a", 0, -0.03, 0], ["K", "2b", 0, 0.2034, 0.5], ["B", "4c", 0.0197, 0.7564, 0.7096], ["B", "4c", 0.0359, 0.7834, 0.6093], ["B", "4c", 0.0477, 0.5541, 0.6532], ["B", "4c", 0.0717, 0.6978, 0.8393], ["B", "4c", 0.0984, 0.9474, 0.6796], ["B", "4c", 0.1187, 0.5752, 0.75], ["B", "4c", 0.1231, 0.465, 0.8456], ["B", "4c", 0.1332, 0.6286, 0.5805], ["B", "4c", 0.1513, 0.8218, 0.7663], ["B", "4c", 0.1606, 0.6372, 0.9205], ["B", "4c", 0.1632, 0.0997, 0.1755], ["B", "4c", 0.164, 0.8659, 0.5963], ["B", "4c", 0.1764, 0.8574, 0.8714], ["B", "4c", 0.1863, 0.494, 0.6608], ["B", "4c", 0.2087, 0.3362, 0.1821], ["B", "4c", 0.2104, 0.218, 0.0921], ["B", "4c", 0.2363, 0.4323, 0.791], ["B", "4c", 0.2382, 0.8984, 0.6876], ["B", "4c", 0.2402, 0.1916, 0.3678], ["B", "4c", 0.2425, 0.9818, 0.108], ["B", "4c", 0.2478, 0.1609, 0.2632], ["H", "4c", 0.0192, 0.4369, 0.3597], ["H", "4c", 0.018, 0.7298, 0.15], ["H", "4c", 0.0425, 0.8267, 0.4316], ["H", "4c", 0.0656, 0.7806, 0.2692], ["H", "4c", 0.067, 0.1039, 0.6845], ["H", "4c", 0.0658, 0.3371, 0.8565], ["H", "4c", 0.071, 0.0657, 0.1788], ["H", "4c", 0.1246, 0.629, 0.983], ["H", "4c", 0.1292, 0.5558, 0.5168], ["H", "4c", 0.1576, 0.005, 0.9], ["H", "4c", 0.1495, 0.2735, 0.0388], ["H", "4c", 0.1489, 0.4618, 0.1866], ["H", "4c", 0.1575, 0.1683, 0.3954], ["H", "4c", 0.1835, 0.9703, 0.5445], ["H", "4c", 0.2057, 0.8576, 0.0672], ["H", "4c", 0.1979, 0.5192, 0.3059], ["H", "4c", 0.2153, 0.3404, 0.6489], ["H", "4c", 0.2415, 0.7826, 0.2313]], "relaxed_in": "r²SCAN", "starting_structure": "a measured one from the Crystallography Open Database"}, "values": {"r²SCAN_gap_without_the_coupling_eV": 4.67, "r²SCAN_gap_with_the_coupling_eV": 4.67, "valence_top_at": "near k = (0.35, 0.15, −0.54)", "conduction_bottom_at": "near k = (0.75, 0.04, 0.11)", "valence_spin_splitting_meV": 0, "conduction_spin_splitting_meV": 0, "conduction_spin_splitting_coefficient_α_eV_Å": "under 0.05"}, "ground_state": {"method": "r²SCAN", "program": "dft", "energy_above_hull_meV_per_atom": 0, "magnetic_order": "none"}, "notes_on_the_results": {"notes": ["Without the coupling, neither edge is a threefold level that lies clear of the other bands, so no split-off energy is given.", "Spins at the valence edge: the band's two branches lie within 1 meV of each other. The edge is a valley away from the k-points at which time reversal makes them meet, so it has no linear coefficient.", "Spins at the conduction edge: the band's two branches lie within 1 meV of each other. Near the zone-boundary point k = (1, 0, 0) they have no splitting that is linear in k, or one with a coefficient under 0.05 eV Å."]}, "run_times": {"this_property": ["r²SCAN+SOC single point with band energies (80 atoms, 15 k-points, with a search for the band edges over many further k-points): 28 min on 16 vCPUs (AMD EPYC)."]}}